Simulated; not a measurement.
{"formula": "TlLa3S6", "space_group": "Cmc2_1", "property": "electric field gradients and quadrupole couplings", "method": {"name": "r²SCAN+rVV10", "program": "dft", "known_error": "In our tests on 74 crystals, 83 quadrupole couplings of various elements lay typically 10% from the measured ones, and within 25% four times in five, though small ones can be far off."}, "notes": ["The gradients are for atoms at rest. Vzz is the tensor's principal value of largest size. A coupling is the size of eQVzz/h, for the isotope's tabulated quadrupole moment Q (Stone, IAEA, INDC(NDS)-0833, 2021). A site's number counts its element's sites in the structure's order.", "Spin–orbit coupling is left out, which can move the gradients at and beside Tl. In our tests it moved some heavy elements' by next to nothing, and Bi's in Bi₂Se₃ by over half.", "We haven't compared a gradient at Tl with measurement, so the known error doesn't cover it.", "The remaining notes are on the crystal's structure and ground state.", "The gap in r²SCAN+rVV10 is typically 20 to 30% too narrow, by our tests."], "structure": {"cell": {"a": 11.193, "b": 13.984, "c": 6.878}, "sites": [["Tl", "4a", 0, 0.1969, 0], ["La", "4a", 0, 0.4005, 0.3913], ["La", "8b", 0.1873, 0.0999, 0.4695], ["S", "4a", 0, 0.0312, 0.1679], ["S", "4a", 0, 0.2206, 0.6419], ["S", "8b", 0.1611, 0.4743, 0.6796], ["S", "8b", 0.1713, 0.2675, 0.1994]], "relaxed_in": "r²SCAN+rVV10", "starting_structure": "a calculated one from the Alexandria database"}, "values": {"sites": {"Tl": {"Vzz_1e21_V_per_m2": -15.1, "asymmetry": 0.32}, "La1": {"Vzz_1e21_V_per_m2": -3.82, "asymmetry": 0.52, "Vzz_axis": "along a", "isotope": "139La", "quadrupole_coupling_size_MHz": 19.0, "highest_NQR_line_MHz": 3.96}, "La2": {"Vzz_1e21_V_per_m2": -8.09, "asymmetry": 0.6, "Vzz_axis": "at 38° to its shortest bond (to S)", "isotope": "139La", "quadrupole_coupling_size_MHz": 40.3, "highest_NQR_line_MHz": 8.3}, "S1": {"Vzz_1e21_V_per_m2": 8.78, "asymmetry": 0.03, "isotope": "33S", "quadrupole_coupling_size_MHz": 14.7, "highest_NQR_line_MHz": 7.37}, "S2": {"Vzz_1e21_V_per_m2": 15.9, "asymmetry": 0.1, "isotope": "33S", "quadrupole_coupling_size_MHz": 26.7, "highest_NQR_line_MHz": 13.4}, "S3": {"Vzz_1e21_V_per_m2": -0.82, "asymmetry": 0.51, "isotope": "33S", "quadrupole_coupling_size_MHz": 1.38, "highest_NQR_line_MHz": 0.718}, "S4": {"Vzz_1e21_V_per_m2": 10.8, "asymmetry": 0.21, "isotope": "33S", "quadrupole_coupling_size_MHz": 18.2, "highest_NQR_line_MHz": 9.17}}}, "ground_state": {"method": "r²SCAN+rVV10", "program": "dft", "energy_above_hull_meV_per_atom": 61, "magnetic_order": "none"}, "run_times": {"this_property": ["r²SCAN+rVV10 single point with electric field gradients (20 atoms, 90 k-points): 22 s on 16 vCPUs (Intel Xeon)."]}}